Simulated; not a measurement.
{"formula": "YTiAs2", "space_group": "R-3m", "property": "Bader charges", "method": {"name": "r²SCAN, with Bader's analysis of the density", "program": "our DFT code", "known_error": "In our tests on over 100 crystals, our DFT code's and VASP's mean charges of an element differed by 0.01 e in the median, and by about 0.3 e at most, in perchlorates, where our DFT code's match a calculation with all the electrons."}, "notes": ["A Bader charge is not an oxidation state: in a salt it's usually smaller, and in an alloy it also counts how the atoms share the space.", "Our own script averages the atoms' charges, and gives any maximum of the density on a bond between two like atoms of a non-metal or metalloid to those atoms.", "Electrons between the atoms, as in an electride, count as an atom's unless the density has a maximum there."], "caution": "The crystal's structure or ground state is in some doubt; see the notes after the results.", "structure": {"cell": {"a": 3.879, "c": 19.056}, "sites": [["Y", "3a", 0, 0, 0], ["Ti", "3b", 0, 0, 0.5], ["As", "6c", 0, 0, 0.2405]], "relaxed_in": "r²SCAN", "starting_structure": "a calculated one from the Alexandria database"}, "values": {"mean_charges_e": {"Y": 1.74, "Ti": 1.51, "As": -1.63}, "mean_basin_volumes_Å3": {"Y": 15.1, "Ti": 11.0, "As": 28.3}}, "ground_state": {"method": "r²SCAN", "program": "our DFT code", "energy_above_hull_meV_per_atom": 94, "magnetic_order": "antiferromagnetic", "kind_of_order_is_decided_in_this_method": false}, "notes_on_the_results": {"notes": ["The remaining notes are on the crystal's structure and ground state.", "The magnetic order is undecided, since the lowest states are too close to rank with confidence. DFT often gives a metal weak moments that the real one lacks, so this one's may not be real."]}, "run_times": {"this_property": ["Our DFT code, r²SCAN single point with Bader charges (8 atoms, 1,568 k-points, spin-polarised): 28 s on 16 vCPUs (AMD EPYC)."]}}